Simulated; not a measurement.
{"material": "amorphous As₃₉Te₃₄S₂₇", "family": "infrared chalcogenide glasses", "design": {"base": "As", "second": "S", "second_percent": 27, "third": "Te", "third_percent": 34, "fourth": null, "fourth_percent": 0}, "nominal_atomic_percent": {"As": 39.0, "S": 27.0, "Te": 34.0}, "method": "One cell of this glass, which learned potentials quenched from the melt and DFT then relaxed. One cell's values scatter about the glass's. The melts were cooled under a load, which was chosen to bring six trial glasses near their measured densities. So fast a quench leaves more disorder than a real glass has, and the composition may really crystallise or unmix. VASP then calculated the cells in r²SCAN+rVV10 at one k-point, without spin. A cell counts as relaxed if no force is over 0.15 eV/Å. A learned potential proposes how the ions follow a strain or a field, and directions in which it slides are pinned. That can leave one cell's modulus a fifth too high. The moduli are Voigt's averages, an upper bound. Neighbours are counted within 0.4 Å of the sum of their covalent radii but not across four-membered rings, and their means are over the atoms. The mean bond length averages each kind of bond's median. The formation energy is from the elements' crystals and molecules, whose runs had their own cutoff and k-meshes, with no correction. The electrons' responses are plain r²SCAN's. The spectrum is of independent electrons on a finer mesh, with the empty bands raised by HSE06's shift. Tauc's line is fitted where α is 100,000 to 400,000 per cm. The index is at 1550 nm, from that spectrum alone. The index leaves out the defects' absorption, below the Tauc gap or under 0.25 eV in r²SCAN. A nearly gapless cell's index can be a fifth from the others'.", "check_against_measurements": {"summary": "Against measurements on chalcogenide films and glasses, this method's mean error, and its root-mean-square error in a change, were: density 3% low and 4% (32 cases, and 1 with no value); Young's modulus 14% low and 20% (32 cases); index 7% high and 11% (18 cases); dielectric constant κ 4% high and 24% (8 cases, and 2 with no value); Tauc gap 22% low and 29% (27 cases). Over amorphous materials of all sorts, they were 1% high and 2% for 50 bond lengths, and 1% high and 13% for 53 coordination numbers. Between like materials the Tauc gap did no better than predicting no change. There were too few cases to judge dielectric constant κ. No formation energy or thermal conductivity was compared.", "properties": {"density": {"bar": "met", "least_change_taken_as_resolved": "10%"}, "Young's modulus": {"bar": "missed, with an error in a change of 20%, against a bar of 13% and 44% for predicting no change", "least_change_taken_as_resolved": "22%"}, "refractive index": {"bar": "missed, with an error in a change of 11%, against a bar of 3.5% and 22% for predicting no change", "least_change_taken_as_resolved": "13%"}, "mean bond length": {"bar": "missed, with an error in a change of 2.7% among films, against a bar of 2% and 22% for predicting no change", "least_change_taken_as_resolved": "4%"}, "mean coordination number": {"bar": "missed, with an error in a change of 13% (15% among films), against a bar of 10% and 69% for predicting no change", "least_change_taken_as_resolved": "17%"}}, "failed": {"Tauc gap, between like materials": "an error in a change of 29%, against a bar of 9% and 24% for predicting no change"}}, "atoms_in_the_cell": {"As": 40, "S": 28, "Te": 35}, "density_g_per_cm3": 4.592, "youngs_modulus_gpa": 19.269, "mean_coordination": 2.408, "mean_bond_length_angstrom": 2.488, "formation_energy_ev_per_atom": 0.04, "refractive_index": 3.563, "tauc_gap_ev": 0.999, "bulk_modulus_gpa": 16.37, "shear_modulus_gpa": 7.39, "hse06_gap_between_levels_at_gamma_ev": 0.272, "failures": ["It gave no response to a field. Its gap in r²SCAN is under 0.25 eV, which is too narrow for a finite field."], "structure_from_the_learned_potential": {"cubic_cell_side_angstrom": 14.381, "positions_angstrom": {"As": [[8.378, 1.051, 7.691], [8.649, 13.144, 10.069], [10.057, 2.467, 4.826], [4.429, 2.697, 0.042], [1.361, 7.554, 6.833], [1.663, 2.344, 2.084], [2.937, 0.784, 5.998], [5.359, 11.498, 4.937], [11.541, 10.499, 3.717], [13.926, 1.3, 6.369], [6.76, 10.757, 12.153], [9.111, 8.898, 5.575], [9.945, 8.107, 13.656], [12.754, 6.905, 0.183], [11.861, 12.554, 13.681], [9.208, 10.278, 12.658], [8.111, 7.257, 2.467], [7.493, 3.633, 13.224], [4.579, 5.014, 5.897], [1.253, 13.017, 8.146], [0.162, 4.342, 13.502], [9.869, 11.494, 0.341], [1.579, 8.545, 12.368], [9.332, 14.341, 13.61], [11.708, 3.845, 6.116], [13.198, 10.054, 6.622], [11.759, 4.342, 2.439], [4.754, 0.211, 2.7], [3.114, 6.57, 12.653], [11.587, 0.086, 10.782], [6.007, 5.91, 2.716], [10.098, 6.104, 8.4], [2.022, 8.842, 3.711], [4.768, 8.397, 13.227], [10.359, 14.19, 2.582], [4.915, 8.078, 3.291], [8.11, 8.917, 8.556], [12.186, 14.117, 7.231], [1.404, 1.161, 7.992], [7.887, 6.934, 0.047]], "S": [[7.113, 9.501, 6.602], [2.727, 0.598, 1.252], [7.93, 6.672, 8.18], [9.419, 10.867, 4.546], [9.731, 1.315, 0.978], [6.333, 8.591, 11.555], [1.449, 6.842, 4.676], [11.65, 1.223, 3.789], [10.468, 9.403, 1.076], [11.394, 1.274, 8.796], [13.372, 12.725, 8.55], [2.813, 3.993, 1.0], [6.541, 5.214, 4.806], [8.955, 4.954, 14.364], [3.331, 9.978, 12.444], [10.258, 1.402, 12.123], [12.951, 4.534, 4.389], [1.02, 9.941, 6.297], [12.77, 11.766, 5.14], [5.529, 4.63, 13.714], [7.448, 0.729, 9.731], [10.045, 5.381, 6.245], [9.663, 3.995, 3.232], [3.145, 7.878, 1.932], [7.009, 11.556, 10.071], [0.267, 5.818, 0.83], [10.139, 9.284, 7.594], [11.408, 6.539, 2.003]], "Te": [[12.704, 13.171, 1.721], [6.643, 0.04, 13.18], [12.083, 4.974, 12.878], [6.759, 9.496, 2.045], [2.884, 3.198, 4.844], [12.259, 8.196, 4.912], [2.635, 3.242, 11.273], [4.547, 12.557, 7.268], [13.045, 7.737, 9.557], [6.227, 1.372, 6.134], [13.479, 10.595, 13.06], [13.734, 5.061, 9.516], [10.821, 10.693, 10.776], [4.145, 13.586, 11.254], [1.089, 4.581, 7.388], [8.885, 12.838, 7.463], [4.4, 1.612, 9.828], [5.386, 12.813, 0.817], [4.229, 10.164, 8.715], [9.657, 3.921, 9.86], [5.764, 3.802, 7.872], [3.455, 11.829, 3.176], [0.686, 0.464, 12.945], [6.118, 2.376, 2.043], [1.008, 11.133, 0.665], [13.754, 2.142, 0.454], [4.004, 8.064, 6.972], [13.724, 1.624, 10.833], [3.482, 5.681, 10.246], [1.109, 8.975, 9.811], [1.578, 12.674, 10.769], [6.956, 13.537, 4.306], [7.315, 4.892, 10.939], [0.874, 14.069, 4.757], [14.167, 9.283, 2.351]]}}, "structure_relaxed_by_dft": {"cubic_cell_side_angstrom": 14.459, "positions_angstrom": {"As": [[8.346, 1.141, 7.691], [8.69, 13.324, 10.106], [10.033, 2.418, 4.833], [4.46, 2.825, 14.447], [1.629, 7.598, 6.882], [1.745, 2.475, 2.157], [2.814, 0.77, 5.941], [5.49, 11.654, 4.926], [11.794, 10.481, 3.849], [13.821, 1.25, 6.468], [6.757, 10.8, 12.13], [9.309, 8.976, 5.749], [10.056, 8.184, 13.761], [12.847, 6.93, 0.228], [11.797, 12.589, 13.791], [9.216, 10.287, 12.708], [8.232, 7.46, 2.44], [7.588, 3.73, 13.268], [4.699, 5.157, 5.905], [1.158, 12.997, 8.212], [0.189, 4.264, 13.629], [9.784, 11.488, 0.357], [1.43, 8.308, 12.515], [9.288, 14.401, 13.623], [11.725, 3.753, 6.143], [13.247, 9.907, 6.86], [11.773, 4.307, 2.475], [4.792, 0.242, 2.563], [3.193, 6.483, 12.645], [11.704, 0.178, 10.933], [6.176, 6.021, 2.69], [10.225, 6.097, 8.41], [2.128, 8.866, 3.703], [4.752, 8.401, 13.232], [10.315, 14.196, 2.536], [5.023, 8.108, 3.34], [8.259, 9.034, 8.72], [12.127, 14.023, 7.351], [1.335, 1.07, 7.99], [7.972, 7.027, 0.021]], "S": [[7.233, 9.658, 6.818], [2.746, 0.671, 1.313], [8.096, 6.785, 8.194], [9.613, 10.857, 4.558], [9.672, 1.261, 0.955], [6.08, 8.779, 11.373], [1.487, 6.911, 4.723], [11.594, 1.155, 3.763], [10.547, 9.473, 1.116], [11.331, 1.17, 8.873], [13.372, 12.771, 8.75], [2.878, 4.12, 1.015], [6.65, 5.245, 4.79], [8.958, 5.005, 0.104], [3.068, 9.857, 12.799], [10.301, 1.447, 12.231], [12.988, 4.448, 4.425], [1.052, 9.801, 6.531], [12.993, 11.662, 5.368], [5.588, 4.716, 13.728], [7.563, 0.849, 9.805], [10.082, 5.319, 6.279], [9.67, 3.99, 3.275], [3.254, 7.911, 1.964], [7.14, 11.642, 10.073], [0.31, 5.849, 0.795], [10.28, 9.481, 7.773], [11.478, 6.52, 2.029]], "Te": [[12.722, 13.133, 1.75], [6.662, 0.135, 13.128], [12.26, 5.059, 12.916], [6.788, 9.671, 2.173], [2.909, 3.292, 4.931], [12.284, 8.135, 5.125], [2.717, 3.274, 11.126], [4.527, 12.768, 7.194], [13.159, 7.63, 9.341], [6.18, 1.468, 6.141], [13.415, 10.648, 13.123], [13.812, 4.942, 9.471], [10.979, 10.768, 10.953], [4.165, 13.637, 11.062], [1.09, 4.475, 7.295], [8.663, 13.004, 7.436], [4.291, 1.568, 9.528], [5.468, 12.936, 0.711], [4.177, 10.417, 8.669], [9.726, 3.935, 9.882], [5.798, 3.927, 7.904], [3.633, 11.863, 3.102], [0.64, 0.357, 13.059], [6.138, 2.432, 1.974], [0.793, 11.27, 0.765], [13.908, 2.087, 0.575], [4.275, 8.193, 7.077], [13.799, 1.759, 11.113], [3.411, 5.755, 10.129], [1.093, 8.88, 9.965], [1.554, 12.779, 10.833], [7.08, 13.711, 4.377], [7.469, 5.06, 11.007], [0.665, 0.004, 4.589], [14.322, 9.216, 2.392]]}}, "run_times": ["melt and quench on a learned NEP in LAMMPS, and an anneal on PET-MAD-S 1.6, 6 runs (97 to 103 atoms): 1,058 to 1,475 s each on 4 vCPUs (AMD EPYC).", "r²SCAN+rVV10 relaxation in VASP, 6 runs (97 to 103 atoms): 877 to 2,778 s each on 16 vCPUs (AMD EPYC).", "r²SCAN response to a field in VASP, 2 runs (97 atoms): 3,555 to 9,078 s each on 16 vCPUs (AMD EPYC).", "r²SCAN+rVV10 force constants in VASP (97 atoms): 652 s on 16 vCPUs (AMD EPYC).", "r²SCAN+rVV10 elastic constants in VASP, 6 runs (97 to 103 atoms): 697 to 2,012 s each on 16 vCPUs (AMD EPYC, Intel Xeon).", "HSE06 levels in VASP, 4 runs (97 to 103 atoms): 262 to 375 s each on 16 vCPUs (AMD EPYC, Intel Xeon).", "r²SCAN optical spectrum in VASP, 4 runs (97 to 103 atoms): 617 to 1,467 s each on 16 vCPUs (AMD EPYC).", "r²SCAN response to a field in VASP, with no result, 2 runs: 89 to 8,103 s each on 16 vCPUs (AMD EPYC, Intel Xeon)."]}